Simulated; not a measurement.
{"formula": "Sn2Sb2Te4S", "space_group": "P-3m1", "property": "relaxed structure and formation energy", "method": {"name": "r²SCAN+rVV10", "program": "our DFT code", "known_error": "On layered crystals in our tests, it missed measured formation enthalpies by 0.08 eV per atom and volumes by 1.9% on average. Its competing phases and elements may have used any of our builds. Put on one zero, their energies agreed within 0.13 meV per atom in nine of ten, but about one magnetic run in fifty ended in another state."}, "notes": ["The hull is built from a list of measured and predicted phases of these elements, in the same method. Most of those were relaxed by a learned potential and then loosely by DFT, which in a few left the potential's cell as it was.", "A label such as Te1 counts that element's sites, in the structure's order.", "Our list of phases has no other structure of this formula, so none was compared.", "Without spin–orbit coupling, a narrow gap in r²SCAN+rVV10 of a compound of Sb, Te, Hg or Tl can be too wide as well as too narrow.", "With spin–orbit coupling a gap in r²SCAN+rVV10 is usually too narrow, so it needn't be nearer the real one than the gap without."], "caution": "Some of these results are doubtful; see the notes after them.", "structure": {"cell": {"a": 4.288, "c": 17.281}, "sites": [["Sn", "2d", "1/3", "2/3", 0.0904], ["Sb", "2c", 0, 0, 0.3161], ["Te", "2d", "1/3", "2/3", 0.4135], ["Te", "2d", "1/3", "2/3", 0.7998], ["S", "1a", 0, 0, 0]], "relaxed_in": "r²SCAN+rVV10", "before_relaxation": {"source": "a calculated one, made by putting other elements into a structure from the Materials Project or the Crystallography Open Database and relaxing it with the learned potential PET-OMat", "space_group": "P-3m1", "cell": {"a": 4.367, "c": 17.593}, "sites": [["Sn", "2d", "1/3", "2/3", 0.0884], ["Sb", "2c", 0, 0, 0.3085], ["Te", "2d", "1/3", "2/3", 0.4024], ["Te", "2d", "1/3", "2/3", 0.8047], ["S", "1a", 0, 0, 0]]}}, "values": {"formation_energy_eV_per_atom": -0.224, "energy_above_hull_meV_per_atom": 29, "cohesive_energy_eV_per_atom": 3.07, "band_gap_eV": 0.21, "gap_is_direct": true, "least_direct_gap_eV": 0.21, "density_g_per_cm3": 6.17, "volume_Å3_per_atom": 30.58, "magnetic_order": "none", "formation_energy_with_spin_orbit_eV_per_atom": -0.213, "band_gap_with_spin_orbit_eV": 0.0, "states_at_fermi_level_with_spin_orbit_per_eV_per_atom": 0.001, "dimensions_of_bonding": 2, "is_polar": false, "nearest_neighbours_Å": {"Sn–S": 2.93, "Sb–Te": 2.99, "Sn–Te": 3.12}, "neighbours": {"Sn": "3 S at 2.93 Å and 3 Te at 3.12 Å [SnS₃Te₃ octahedron, angles 87 to 94°]", "Sb": "6 Te (3 at 2.99 and 3 at 3.18 Å) [SbTe₆ octahedron, angles 85 to 92°]", "Te1": "3 Sb at 2.99 Å", "Te2": "3 Sn at 3.12 Å and 3 Sb at 3.18 Å", "S": "6 Sn at 2.93 Å"}, "shortest_distances_of_other_pairs_Å": {"Sn–Sn": 3.99}, "lowest_mixture_of_other_formulas": [{"formula": "SnSb6Te10", "space_group": "R-3m", "share_of_atoms": 0.63, "formation_energy_eV_per_atom": -0.151, "structure_is_by_analogy": true}, {"formula": "SnS", "space_group": "Pnma", "share_of_atoms": 0.222, "formation_energy_eV_per_atom": -0.522, "structure_is_from": "the Materials Project"}, {"formula": "SnTe", "space_group": "Fm-3m", "share_of_atoms": 0.148, "formation_energy_eV_per_atom": -0.283, "structure_is_from": "the Materials Project"}], "energy_above_that_mixture_meV_per_atom": 29}, "notes_on_the_results": {"notes": ["A learned potential took the relaxation's first steps, and DFT finished it. Its relaxation looked for no distortion of lower symmetry, except any that an order of spins or orbitals brings. A separate calculation of its harmonic phonons, in the same method, gave an imaginary mode. That may mean that the crystal would distort at 0 K. These values are for the structure as given.", "The values with spin–orbit coupling rest on a further run, with no atom moved. All the others leave it out. In our tests on six compounds, our DFT code and VASP differed by 0.01 eV per atom on average in the coupling's effect on the formation energy. The states at the Fermi level that it has with the coupling are averaged over about 0.1 eV, and the mesh of k-points doesn't resolve so few.", "With a gap as narrow as this crystal's, r²SCAN+rVV10 can put the wrong valley lowest, as it does in Ge.", "Through its 3 Te and 3 S, Sn shares edges with 9 Sn and 3 Sb, and corners with 3 Sn (Sn–S–Sn 180°) and 3 Sb. Through its 6 Te, Sb shares edges with 3 Sn and 6 Sb, and corners with 3 Sn.", "The strongest bonds, judged by their lengths, form layers, and the shortest contact between those is Te–Te at 3.88 Å.", "The formation energy is relative to grey Sn, rhombohedral Sb, trigonal Te and orthorhombic S₈.", "No moments survive from a start with parallel spins.", "The band gap is direct, at Γ.", "With spin–orbit coupling any gap is at most 0.03 eV."]}, "run_times": {"relaxation_and_ground_state": ["The learned potential PET-MAD, first guess at the structure, which DFT may not use (9 atoms): 14 s on 4 vCPUs (AMD EPYC).", "Our DFT code, r²SCAN+rVV10 single point, 4 runs (9 atoms): from 11 s (72 k-points) to 19 s (72 k-points, spin-polarised, light settings) on 4 vCPUs (AMD EPYC), summing to 54 s.", "Our DFT code, r²SCAN+rVV10 relaxation, 2 runs (9 atoms): 12 s (98 k-points, 7 steps) and 12 s (225 k-points, 5 steps) on 16 vCPUs (AMD EPYC).", "Our DFT code, r²SCAN+rVV10 single point with band energies (9 atoms, 98 k-points, bands at 95 k-points): 12 s on 16 vCPUs (AMD EPYC).", "Our DFT code, r²SCAN+rVV10 single point with band energies, 2 runs (9 atoms, 98 k-points): 8 s (bands at 4 k-points) and 17 s (bands at 42 k-points) on 4 vCPUs (AMD EPYC).", "Our DFT code, r²SCAN+rVV10+SOC single point with band energies (9 atoms, 72 k-points, bands at 9 k-points): 9 s on 16 vCPUs (AMD EPYC).", "Our DFT code, r²SCAN+rVV10+SOC single point with density of states (9 atoms, 98 k-points, 784-point k-mesh for the density of states): 93 s on 16 vCPUs (AMD EPYC).", "Together these used 43 vCPU-minutes."]}}